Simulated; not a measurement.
{"formula": "Cu2SnSeS2", "space_group": "Cmc2_1", "property": "electric field gradients and quadrupole couplings", "method": {"name": "r²SCAN", "program": "dft", "known_error": "In our tests on 74 crystals, 83 quadrupole couplings of various elements lay typically 10% from the measured ones, and within 25% four times in five, though small ones can be far off."}, "notes": ["The gradients are for atoms at rest. Vzz is the tensor's principal value of largest size. A coupling is the size of eQVzz/h, for the isotope's tabulated quadrupole moment Q (Stone, IAEA, INDC(NDS)-0833, 2021).", "Spin–orbit coupling is left out, which can move the gradients at and beside Sn. In our tests it moved some heavy elements' by next to nothing, and Bi's in Bi₂Se₃ by over half.", "The remaining notes are on the crystal's structure and ground state.", "r²SCAN puts Cu's and Ag's filled d levels too high, so such a compound's gap is typically 0.6 to 1.1 eV too narrow, and can close."], "caution": "Some of these results are doubtful; see the notes after them.", "structure": {"cell": {"a": 11.632, "b": 6.73, "c": 6.45}, "sites": [["Cu", "8b", 0.1801, 0.1549, 0], ["Sn", "4a", 0, 0.31, 0.4666], ["Se", "4a", 0, 0.3097, 0.8744], ["S", "8b", 0.1775, 0.1558, 0.3555]], "relaxed_in": "r²SCAN", "starting_structure": "a calculated one from the Alexandria database"}, "values": {"sites": {"Cu": {"Vzz_1e21_V_per_m2": 4.74, "asymmetry": 0.09, "Vzz_axis": "towards a neighbouring Se", "isotope": "63Cu", "quadrupole_coupling_size_MHz": 25.2, "highest_NQR_line_MHz": 12.6}, "Sn": {"Vzz_1e21_V_per_m2": -9.84, "asymmetry": 0.71}, "Se": {"Vzz_1e21_V_per_m2": -26.0, "asymmetry": 0.47}, "S": {"Vzz_1e21_V_per_m2": 12.4, "asymmetry": 0.05, "isotope": "33S", "quadrupole_coupling_size_MHz": 20.8, "highest_NQR_line_MHz": 10.4}}}, "ground_state": {"method": "r²SCAN", "program": "dft", "energy_above_hull_meV_per_atom": 31, "magnetic_order": "none"}, "notes_on_the_results": {"notes": ["Among the atoms of Cu, Vzz lies along 4 different directions.", "By Löwdin's projections, Cu's d orbitals hold 9.79 electrons, and dxy + dx²−y² − (dxz + dyz)/2 − dz² is +0.01, with z along the axis of Vzz. These counts move charge from anions to cations, so they compare only between sites with like neighbours, and to about 0.03 electron. A positive imbalance makes Vzz more positive, but uneven p orbitals, which aren't counted, often outweigh it.", "At Sn, Se and S, a coarser mesh of k-points may change the gradient by up to a quarter, or by 0.04 × 10²¹ V/m² where it is small."]}, "run_times": {"this_property": ["r²SCAN single point with electric field gradients, 2 runs (12 atoms): 13 s (360 k-points) and 36 s (720 k-points) on 16 vCPUs.", "r²SCAN single point (12 atoms, 360 k-points): 20 s on 16 vCPUs (AMD EPYC).", "Together these used 18 vCPU-minutes."]}}